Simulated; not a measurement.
{"formula": "Ba3YScS6", "space_group": "R-3c", "property": "Seebeck coefficient against doping and temperature", "of": {"carriers": "electrons"}, "method": {"name": "Boltzmann equation at a constant relaxation time, on HSE06's bands with spin–orbit coupling, as our own script fitted them to its levels and r²SCAN's", "program": "The DFT code and BoltzTraP2 26.3.1", "known_error": "In our only tests with gaps over 1 eV in r²SCAN, on three oxides and TiCoSb, whose gaps reach 2.2 eV, it fell short of all 14 measured coefficients, typically by a third. Our checks add no k-points between the lines that a note describes, so a value can occasionally be off by several times what they show, above all where many bands cross near an edge, as in a supercell."}, "notes": ["Each mass is that of one parabolic band with as many electrons and the same conductivity or Seebeck coefficient.", "While one sign of carrier conducts, the coefficient depends on how the relaxation time changes with energy, and not on its length. The second set of values has scattering in proportion to the density of states, which in doped crystals missed measurements by more, nearly always falling short, and sometimes had the wrong sign.", "The highest power factor is sought among the dopings of 10¹⁷ to 10²¹ per cm³ that give the coefficient the carriers' own sign, and leave the Fermi level within 0.5 eV of the gap.", "Doping only moves the Fermi level in the static crystal's bands, which is crude at 10²¹ per cm³. Phonon drag and polarons are left out, and whether the crystal can be so doped or so heated isn't calculated.", "The remaining notes are on the crystal's structure and ground state.", "The gap in r²SCAN+rVV10 is typically 20 to 30% too narrow, by our tests."], "caution": "Some of these results are doubtful; see the notes after them.", "values": {"net_doping_per_cm3": [1e+18, 1e+19, 1e+20, 1e+21], "seebeck_coefficient_microvolt_per_K": {"300 K": [-663, -464, -265, -66], "600 K": [-705, -506, -307, -100], "900 K": [-725, -527, -327, -120]}, "seebeck_coefficient_with_scattering_by_density_of_states_microvolt_per_K": {"300 K": [-676, -478, -281, -95], "600 K": [-732, -533, -334, -127], "900 K": [-747, -548, -349, -135]}, "seebeck_coefficient_by_axis_microvolt_per_K": {"a": {"300 K": [-622, -423, -223, -6], "600 K": [-657, -459, -259, -56], "900 K": [-699, -500, -302, -128]}, "c": {"300 K": [-667, -469, -270, -69], "600 K": [-709, -510, -311, -102], "900 K": [-727, -528, -329, -120]}}, "conductivity_over_relaxation_time_1e18_per_ohm_m_s": {"300 K": [0.027, 0.27, 2.7, 24], "600 K": [0.025, 0.25, 2.5, 23], "900 K": [0.023, 0.23, 2.3, 21]}, "conductivity_over_relaxation_time_by_axis_1e18_per_ohm_m_s": {"a": {"300 K": [0.0043, 0.042, 0.4, 1.9], "600 K": [0.0027, 0.027, 0.26, 1.6], "900 K": [0.0021, 0.021, 0.2, 1.5]}, "c": {"300 K": [0.073, 0.73, 7.3, 69], "600 K": [0.07, 0.7, 6.9, 66], "900 K": [0.066, 0.66, 6.5, 61]}}, "fermi_level_above_the_conduction_band_bottom_eV": {"300 K": [-0.15, -0.09, -0.02, 0.08], "600 K": [-0.33, -0.21, -0.09, 0.08], "900 K": [-0.52, -0.35, -0.16, 0.07]}, "conductivity_mass_in_electron_masses": {"300 K": [1.0, 1.0, 1.0, 1.2], "600 K": [1.1, 1.1, 1.1, 1.2], "900 K": [1.2, 1.2, 1.2, 1.3]}, "seebeck_mass_in_electron_masses": {"300 K": [3.7, 3.7, 3.6, 2.3], "600 K": [2.6, 2.6, 2.5, 1.8], "900 K": [2.0, 2.0, 2.0, 1.5]}, "highest_power_factor_over_relaxation_time_1e10_W_per_m_K2_s": {"300 K": 23, "600 K": 33, "900 K": 38}, "doping_at_that_power_factor_per_cm3": {"300 K": 3e+20, "600 K": 4e+20, "900 K": 5e+20}, "seebeck_coefficient_at_that_power_factor_microvolt_per_K": {"300 K": -178, "600 K": -185, "900 K": -191}, "gap_of_these_bands_eV": 3.0}, "structure": {"cell": {"a": 12.074, "c": 13.773}, "sites": [["Ba", "18e", 0.377, 0, 0.25], ["Y", "6a", 0, 0, 0.25], ["Sc", "6b", 0, 0, 0], ["S", "36f", 0.0244, 0.1798, 0.3847]], "relaxed_in": "r²SCAN+rVV10", "starting_structure": "a guess, made by putting other elements into another crystal's structure, and relaxing or resizing it with learned potentials"}, "ground_state": {"method": "r²SCAN+rVV10", "program": "dft", "energy_above_hull_meV_per_atom": 0, "magnetic_order": "none"}, "notes_on_the_results": {"notes": ["The bands are r²SCAN's, corrected by a fit to HSE06's own levels at 34 k-points. Near the edges the fit misses a point that is left out of it by about 2 meV, on average.", "The bands have a gap of 3.00 eV, against a gap of 2.37 eV in r²SCAN with spin–orbit coupling.", "Within 0.3 eV of their bottom, the conduction bands have minima at the zone-boundary point k = (0.5, 0.5, 0) (one valley). Here k is in the reciprocal axes of the conventional cell. Valleys with a barrier of under 15 meV between them count as one. Where two bands cross, the interpolation can make the crossing look like a valley.", "The sums count the calculated bands' states within 1.2 eV of the band edges, with BoltzTraP2's limit on the Fermi function's argument (fd._FD_XMAX) set to 60. For the second set, our script finds the mean squared velocity at each energy in bins of 0.005 meV, on up to eight randomly shifted k-meshes.", "BoltzTraP2 interpolated the bands from 1,701 k-points that symmetry leaves distinct, and misses further points near the edges by about 1 meV. The crystal's lattice planes lie up to 8.3 Å apart, so each k-point near a band edge was put on a line of 16 across the zone, at right angles to those planes. As a check, the sums were repeated with lines of half as many, with other random shifts. That changes the given tables of Seebeck coefficients and conductivities by 2% or less, with a coefficient's size taken as at least 86 μV/K and at most 500.", "The values without an axis are for grains of all orientations side by side. It can conduct under 5% as well in the plane of a and b as it does at best, so the coefficient there is of little use."]}, "run_times": {"this_property": ["r²SCAN single point, 2 runs (22 atoms): 11 s (3×3×3 k-mesh) and 18 s (80 k-points) on 4 vCPUs (AMD EPYC).", "r²SCAN single point with band energies, 3 runs (22 atoms, 3×3×3 k-mesh): from 11 s (bands at 19 k-points) to 16 s (bands at 25 k-points) on 16 vCPUs, summing to 39 s.", "r²SCAN+SOC single point with band energies, 7 runs (22 atoms, 3×3×3 k-mesh): from 10 s (bands at 4 k-points) to 1.8 min (bands at 77 k-points) on 16 vCPUs, summing to 6.2 min.", "Gaussian-process model of a hybrid's correction to the bands, 3 runs: 2 to 3 s each on 4 vCPUs (Intel Xeon), summing to 7 s.", "HSE06+SOC single point with band energies, 3 runs (22 atoms, 2×2×2 k-mesh, light settings): from 2.5 min to 5.1 min (both of those: bands at 9 k-points) on 32 vCPUs, summing to 12 min.", "r²SCAN+SOC single point with band energies, 18 runs (22 atoms, 3×3×3 k-mesh): from 73 s to 6.6 min (both of those: bands at 81 k-points) on 16 vCPUs (Intel Xeon), summing to 59 min.", "BoltzTraP2, band interpolation and Boltzmann transport, 2 runs (22 atoms, 22 bands): 14 s (840 irreducible k-points) and 25 s (1,701 irreducible k-points) on 4 vCPUs.", "BoltzTraP2, band interpolation and search for valleys (22 atoms, 22 bands, 250 irreducible k-points): 3 s on 4 vCPUs (AMD EPYC).", "Together these used 24 vCPU-hours."]}}